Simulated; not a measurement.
{"formula": "ZrGeO4", "space_group": "I4_1/a", "property": "refractive index and optical absorption", "method": {"name": "r²SCAN by independent particles, moved to HSE06's gap, without excitons, local fields, phonons or spin–orbit coupling", "program": "dft", "known_error": "In our tests on 54 crystals with direct gaps over 1.2 eV, it missed the refractive index measured below the gap by 3% on average, while Abbe numbers were about a quarter too high, and absorption near the edge was often only half the measured."}, "notes": ["Coordinates of k are in the reciprocal axes of the conventional cell.", "The remaining notes are on the crystal's structure and ground state.", "The gap in r²SCAN is typically 20 to 30% too narrow, by our tests."], "values": {"refractive_index_at_long_wavelengths": 2.03, "electronic_permittivity": 4.12, "refractive_index_at_589_nm": 2.06, "refractive_index_at_589_nm_by_polarisation": {"across c": 2.08, "along c": 2.03}, "birefringence_at_long_wavelengths": 0.047, "birefringence_at_589_nm": 0.051, "abbe_number": 46, "onset_of_direct_absorption_at_1_per_μm_eV": 6.03, "onset_above_band_gap_eV": 0.25, "onset_of_direct_absorption_at_10_per_μm_eV": 6.14, "direct_absorption_at_589_nm_per_μm": 0, "efficiency_of_an_ideal_solar_cell_0.5_μm_thick_by_direct_absorption_percent": 0.0}, "structure": {"origin_choice": 2, "cell": {"a": 4.873, "c": 10.594}, "sites": [["Zr", "4a", 0, 0.25, 0.125], ["Ge", "4b", 0, 0.25, 0.625], ["O", "16f", 0.1721, 0.0165, 0.2934]], "relaxed_in": "r²SCAN", "starting_structure": "a measured one from the Crystallography Open Database"}, "ground_state": {"method": "r²SCAN", "program": "dft", "energy_above_hull_meV_per_atom": 0, "magnetic_order": "none"}, "notes_on_the_results": {"notes": ["Every transition is moved up by 1.20 eV, which makes the least direct gap 5.93 eV, as in HSE06. The band gap in HSE06 is 5.78 eV, and without phonons nothing is absorbed between the two.", "The transition across r²SCAN's least direct gap, at a point near k = (0.58, 0.1, 0.03), is weak: its Kane energy 2|p|²/m is 0.01 eV, as a mean over polarisations (0.02 across c and 0.00 along c). The first transition at that point whose mean Kane energy is 1 eV or more lies 2.02 eV higher.", "The polarisations' onsets lie close together: their spread, from where one reaches 1 per μm to where all do, is 0.01 eV.", "Up to 13 eV, the mean ε₂, smoothed, has peaks of 2.0 at 6.3 eV and 7.2 at 9.7 eV.", "The onsets share the error of HSE06's gap. In our tests on crystals other than halides to which it gave 4 to 6 eV, HSE06 missed 14 measured band gaps by 0.4 eV on average, nearly always too narrow, and 28 edges of absorption by as much, either way."]}, "run_times": {"this_property": ["HSE06 single point with band energies (12 atoms, 4×4×4 k-mesh, bands at 4 k-points): 21 s on 16 vCPUs (AMD EPYC).", "r²SCAN single point with independent-particle optics, 2 runs (12 atoms, 128 k-points): 7 s (1 k-point for the optics, 31 empty bands) and 68 s (41 empty bands) on 4 vCPUs (AMD EPYC).", "Together these used 11 vCPU-minutes."]}}